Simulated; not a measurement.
{"formula": "MgHf2ZrRh4", "space_group": "R-3m", "property": "orbital make-up of the electronic states", "method": {"name": "r²SCAN, with Löwdin's projections of the states", "program": "our DFT code", "known_error": "In our tests on 61 crystals, our DFT code and VASP agreed within 0.05 eV on a centre and 1 point on a share nine times in ten, but another choice of orbitals often changes a share by 10 to 60% of itself, and typically moves a centre by 0.1 eV, or by 0.3 for an early metal's d and 0.7 for a metal's p."}, "notes": ["Our DFT code projects the states on free atoms' orbitals, made orthogonal by Löwdin's method, and our own script averages over energy, so counts and shares are approximate.", "A shell's centre is the mean energy of the middle 80% of its filled states, over all its element's atoms, and its marks are the means around their 10% and 90% points. Its count includes its share of the bonds, so a formally empty shell has one too.", "Energies are from the Fermi level, and states are counted down to −12 eV, or −17 for Hf 5d and Zr 4d. A shell may have gaps between its marks, so its centre is a mean and needn't be a level. Weight in a distant band can pull a mark far out, and the centre too.", "Densities of states are of both spins, and are converged to about 5%, except beside narrow peaks and in dips. Those at the Fermi level are averaged over about 0.1 eV, so beside a steep edge they take in its tail.", "The rest of the states lies in shells that aren't named, such as most elements' outer s, or in no orbital, as between the atoms. Most metals' empty p shells aren't projected on, so their neighbours' counts and shares take in part of that weight.", "These states are calculated without spin–orbit coupling, which would split Hf 5d."], "values": {"filled_shells": {"Hf 5d": {"electrons_per_atom": 2.9, "centre_eV": -3.29, "lower_mark_eV": -5.0, "upper_mark_eV": -0.9}, "Zr 4d": {"electrons_per_atom": 2.9, "centre_eV": -3.47, "lower_mark_eV": -5.1, "upper_mark_eV": -0.9}, "Rh 4d": {"electrons_per_atom": 8.4, "centre_eV": -3.29, "lower_mark_eV": -4.7, "upper_mark_eV": -1.8}}, "states_at_the_fermi_level_per_eV_per_atom": 0.76, "mean_states_per_eV_per_atom_in_ranges_from_the_fermi_level": {"−1.5 to 0 eV": 0.37, "−0.3 to 0 eV": 0.63, "0 to 0.3 eV": 0.79, "0 to 1.5 eV": 0.85}, "shares_at_the_fermi_level_percent": {"Rh 4d": 47, "Hf 5d": 21, "Zr 4d": 11, "the rest": 21}, "states_at_the_fermi_level_per_eV_per_atom_of_its_element": {"Hf 5d": 0.64, "Zr 4d": 0.66, "Rh 4d": 0.71}}, "structure": {"cell": {"a": 4.568, "c": 22.362}, "sites": [["Mg", "3a", 0, 0, 0], ["Hf", "6c", 0, 0, 0.255], ["Zr", "3b", 0, 0, 0.5], ["Rh", "6c", 0, 0, 0.1278], ["Rh", "6c", 0, 0, 0.3781]], "relaxed_in": "r²SCAN", "starting_structure": "a calculated one from the Alexandria database"}, "ground_state": {"method": "r²SCAN", "program": "our DFT code", "energy_above_hull_meV_per_atom": 50, "magnetic_order": "none"}, "notes_on_the_results": {"notes": ["Within 1.5 eV of the Fermi level the density of states, per eV and atom and averaged over about 0.1 eV, is highest (1.12) at +1.20 eV. It stays above half of that from −0.23 to +1.43 eV. Within 1.5 eV of the Fermi level it is lowest (0.19) at −0.65 eV."]}, "run_times": {"this_property": ["Our DFT code, r²SCAN single point with density of states (8 atoms, 9×9×9 k-mesh, 17×17×17 k-mesh for the density of states): 46 s on 16 vCPUs (Intel Xeon)."]}}